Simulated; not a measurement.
{"formula": "YCuSn", "space_group": "P6_3mc", "property": "plasma frequency and Fermi velocity", "method": {"name": "r²SCAN", "program": "The DFT code and BoltzTraP2 26.3.1", "known_error": "In our tests on 28 metals, its plasma frequencies missed the measured ones by 13% in the median and were mostly too high, most of all in the magnets Fe and FeSn, at 1.7 and 2.6 times the measured."}, "notes": ["BoltzTraP2 interpolated the bands from 308 irreducible k-points. The sums over the Fermi surface are at 300 K, without spin–orbit coupling. The plasma frequency is Drude's, unscreened. All electrons are taken to have one mean free path λ, which isn't calculated. Correlations that make electrons heavier are left out."], "caution": "The crystal's structure or ground state is in some doubt; see the notes after the results.", "values": {"plasma_frequency_eV": 1.92, "rms_fermi_velocity_1e5_m_per_s": 5.09, "resistivity_times_mean_free_path_1e-16_ohm_m2": 76.2, "lowest_plasma_frequency_eV": 1.26, "highest_plasma_frequency_eV": 2.18, "resistivity_times_mean_free_path_along_best_axis_1e-16_ohm_m2": 61.7, "resistivity_times_mean_free_path_along_worst_axis_1e-16_ohm_m2": 145}, "structure": {"cell": {"a": 4.512, "c": 7.319}, "sites": [["Y", "2a", 0, 0, 0], ["Cu", "2b", "1/3", "2/3", 0.1771], ["Sn", "2b", "1/3", "2/3", 0.7697]], "relaxed_in": "r²SCAN", "starting_structure": "a calculated one from the Materials Project"}, "ground_state": {"method": "r²SCAN", "program": "dft", "energy_above_hull_meV_per_atom": 8, "magnetic_order": "none"}, "notes_on_the_results": {"notes": ["The plasma frequency is 2.18 eV in the ab plane and 1.26 along c, with a root mean square of 1.92. On their own k-mesh, these sums have 0.12 states per eV and atom at the Fermi level.", "The resistivity times λ is 61.7 × 10⁻¹⁶ Ω m² in the ab plane and 145 along c, with a harmonic mean of 76.2.", "The remaining notes are on the crystal's structure and ground state.", "The crystal lies 8 meV per atom above another structure of this formula, one from our own calculations in space group F-43m."]}, "run_times": {"this_property": ["r²SCAN single point with band energies, 2 runs (6 atoms, 486 k-points): 14 s (bands at 56 k-points) and 26 s (bands at 135 k-points) on 4 vCPUs (AMD EPYC).", "r²SCAN single point with band energies, 3 runs (6 atoms, 486 k-points): from 10 s to 13 s (both of those: bands at 320 k-points) on 16 vCPUs (AMD EPYC), summing to 34 s.", "BoltzTraP2, band interpolation and Boltzmann transport, 3 runs (6 atoms, 4 bands): from 3 s (56 irreducible k-points) to 3 s (308 irreducible k-points) on 4 vCPUs (AMD EPYC), summing to 9 s.", "Together these used 12 vCPU-minutes."]}}